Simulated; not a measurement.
{"formula": "SbO2", "space_group": "Pna2_1", "property": "relaxed structure and ground state", "method": {"name": "r²SCAN0", "program": "dft", "in_general": "The crystal is relaxed with density functional theory in a plane-wave PAW code, using r²SCAN0, a hybrid of r²SCAN with a quarter of exact exchange, with spin. DFT starts from a learned potential's guess (PET-MAD or PET-OMat) where that lies near the starting structure, and from the starting structure too where the guess goes far. A few collinear magnetic orders are tried wherever a moment survives, and the relaxation keeps the starting symmetry unless such an order lowers it. All this is at 0 K, for perfectly ordered crystals, without zero-point energy, spin–orbit coupling, a Hubbard U or long-range dispersion forces. Here r²SCAN relaxes each crystal first and searches its magnetic orders. r²SCAN0 then relaxes it again on a coarser k-mesh, and its energy is corrected to the usual mesh by the change that r²SCAN shows between the two. In HSE06, where we tested it, that leaves an error of about 2 meV per atom in an insulator, and up to 20 in a metal. Where both functionals give a crystal no moments and a gap of over 0.15 eV, and r²SCAN shows that the coarser mesh displaces its structure, that is corrected in the same way.", "caveats": ["Here k is in the reciprocal axes of the conventional cell. r²SCAN0 is meant for wide gaps. In our tests, those that it put under 5 eV were 0.8 eV too wide on average.", "This is the usual orthorhombic Sb₂O₄. An early report has it as cubic."]}, "values": {"volume_Å3_per_atom": 12.73, "density_g_per_cm3": 6.68, "formation_energy_eV_per_atom": -1.475, "band_gap_eV": 4.55, "least_direct_gap_eV": 4.58, "magnetic_order": "none"}, "structure": {"cell": {"a": 5.407, "b": 4.802, "c": 11.769}, "sites": [["Sb", "4a", 0.0225, 0.0397, 0], ["Sb", "4a", 0.1307, 0.5008, 0.2486], ["O", "4a", 0.0787, 0.7987, 0.8039], ["O", "4a", 0.1502, 0.6665, 0.4062], ["O", "4a", 0.152, 0.2954, 0.6945], ["O", "4a", 0.1805, 0.3387, 0.0945]], "relaxed_in": "r²SCAN0", "starting_structure": "a measured one from the Crystallography Open Database", "before_relaxation": {"space_group": "Pna2_1", "cell": {"a": 5.434, "b": 4.809, "c": 11.779}, "sites": [["Sb", "4a", 0.0225, 0.0358, 0], ["Sb", "4a", 0.1273, 0.5008, 0.2483], ["O", "4a", 0.0822, 0.7979, 0.8052], ["O", "4a", 0.1482, 0.668, 0.4076], ["O", "4a", 0.1512, 0.2946, 0.6912], ["O", "4a", 0.1825, 0.3428, 0.0952]]}}, "measured": ["Measured at an unlisted temperature: a = 5.434 Å, b = 4.809 Å and c = 11.779 Å (Amador et al., Inorganic Chemistry, 1988; COD 9012516). The relaxed volume is 0.7% smaller. In the measured cell, the relaxed fractional coordinates put every atom within 0.04 Å of its measured place."], "notes_on_the_results": {"notes": ["Relaxed SbO₂: space group Pna2_1, 24 atoms in the primitive cell, 12.73 Å³ per atom, 6.68 g/cm³", "Neighbours: Sb1 has 5 O (4 at 2.01 to 2.24 and 1 at 2.60 Å) [1 more O at 2.95 Å]. Sb2 has 6 O at 1.92 to 2.02 Å [SbO₆ octahedron, angles 81 to 98°]. O1 has 3 Sb (1 at 1.94, 1 at 1.96 and 1 at 2.60 Å, the nearest two 136° apart). O2 has 3 Sb (2 at 2.02 and 1 at 2.17 Å). O3 has 2 Sb at 1.92 and 1.95 Å (138° apart). O4 has 3 Sb (1 at 1.99, 1 at 2.01 and 1 at 2.24 Å). The shortest Sb–Sb distance is 3.37 Å.", "Formation energy: −1.475 eV per atom, from rhombohedral Sb (space group R-3m) and O₂ molecules.", "Magnetism: no moments.", "r²SCAN had relaxed the crystal to 13.04 Å³ per atom.", "Band gap (r²SCAN0): 4.55 eV, indirect, from Γ to a point near k = (0, 0, 0.39). At their nearest, the two edges' k-points lie 0.21 Å⁻¹ apart. The least direct gap is 4.58 eV, at a point near k = (0, 0, 0.33). On this structure r²SCAN's gap is 2.82 eV, and its least direct gap is 2.85 eV. Here k is in the reciprocal axes of the conventional cell. r²SCAN0 is meant for wide gaps. In our tests, those that it put under 5 eV were 0.8 eV too wide on average."]}, "run_times": {"this_calculation": ["r²SCAN single point, 3 runs (24 atoms): from 7 s (18 k-points) to 47 s (32 k-points, spin-polarised) on 4 vCPUs, summing to 94 s.", "r²SCAN single point (24 atoms, 144 k-points): 10 s on 16 vCPUs (AMD EPYC).", "r²SCAN relaxation (24 atoms, 32 k-points, 6 steps): 10 s on 16 vCPUs (AMD EPYC).", "r²SCAN0 relaxation (24 atoms, 18 k-points, 7 steps): 86 s on 16 vCPUs (AMD EPYC).", "r²SCAN single point with band energies (24 atoms, 32 k-points, bands at 73 k-points): 16 s on 16 vCPUs (AMD EPYC).", "r²SCAN single point with band energies, 2 runs (24 atoms, 32 k-points): 12 s (bands at 7 k-points) and 15 s (bands at 16 k-points) on 4 vCPUs (AMD EPYC).", "r²SCAN0 single point with band energies (24 atoms, 36 k-points, bands at 2 k-points): 66 s on 16 vCPUs (Intel Xeon).", "Together these used 58 vCPU-minutes."]}}